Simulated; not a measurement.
{"formula": "VCo2Ni5", "space_group": "Fmm2", "property": "electric field gradients and quadrupole couplings", "method": {"name": "r²SCAN", "program": "our DFT code", "known_error": "In our tests on 74 crystals, none a known magnet or with a U, 83 quadrupole couplings lay typically 10% from the measured ones, but small ones can be far off, and in four salts with nearly degenerate d orbitals Fe's Mössbauer splittings were mostly 1.6 to 3 times too large."}, "notes": ["The gradients are for atoms at rest. Vzz is the tensor's principal value of largest size. A coupling is the size of eQVzz/h, for the isotope's tabulated quadrupole moment Q (Stone, IAEA, INDC(NDS)-0833, 2021). A site's number counts its element's sites in the structure's order.", "The gradients are those of the magnetic state, whose order, uneven filling of the orbitals or slight distortion can give a site a gradient or an asymmetry that the structure's symmetry forbids. Where it makes a site's atoms differ, the largest is given. An NQR line leaves out the hyperfine field of that order, which would split it.", "The remaining notes are on the crystal's structure and ground state.", "r²SCAN puts the magnetic metals Cr, Fe and Co too low in energy beside many of their compounds, so one that has been made can seem unstable, most of all where that element is among its competing phases.", "r²SCAN can give a metal moments that are too large, or that the real one lacks, and can choose the wrong order."], "caution": "Some of these results are doubtful; see the notes after them.", "structure": {"cell": {"a": 4.899, "b": 8.117, "c": 8.706}, "sites": [["V", "4a", 0, 0, 0], ["Co", "8c", 0, 0.252, 0.1599], ["Ni", "4a", 0, 0, 0.4969], ["Ni", "8b", 0.25, 0.25, 0.4087], ["Ni", "8d", 0.2485, 0, 0.2493]], "relaxed_in": "r²SCAN", "starting_structure": "a calculated one from the Alexandria database"}, "values": {"sites": {"V": {"Vzz_1e21_V_per_m2": -1.6, "asymmetry": 0.95, "Vzz_axis": "along b", "isotope": "51V", "quadrupole_coupling_size_MHz": 2.02, "highest_NQR_line_MHz": 0.39}, "Co": {"Vzz_1e21_V_per_m2": 1.22, "asymmetry": 0.99, "isotope": "59Co", "quadrupole_coupling_size_MHz": 12.4, "highest_NQR_line_MHz": 2.38}, "Ni1": {"Vzz_1e21_V_per_m2": 3.48, "asymmetry": 0.75, "isotope": "61Ni", "quadrupole_coupling_size_MHz": 13.6, "highest_NQR_line_MHz": 7.43}, "Ni2": {"Vzz_1e21_V_per_m2": 2.38, "asymmetry": 0.19, "isotope": "61Ni", "quadrupole_coupling_size_MHz": 9.3, "highest_NQR_line_MHz": 4.68}, "Ni3": {"Vzz_1e21_V_per_m2": 2.61, "asymmetry": 0.14, "isotope": "61Ni", "quadrupole_coupling_size_MHz": 10.2, "highest_NQR_line_MHz": 5.13}}}, "ground_state": {"method": "r²SCAN", "program": "our DFT code", "energy_above_hull_meV_per_atom": 90, "magnetic_order": "ferrimagnetic"}, "notes_on_the_results": {"notes": ["By Löwdin's projections, V's d orbitals hold 3.97 electrons, and dxy + dx²−y² − (dxz + dyz)/2 − dz² is −0.06, with z along the axis of Vzz. These counts move charge from anions to cations, so they compare only between sites with like neighbours, and to about 0.03 electron. A positive imbalance makes Vzz more positive, but uneven p orbitals, which aren't counted, often outweigh it.", "The gradient at Ni1, Ni2 and Ni3 is less sure than the known error says. In our repeats of gradients over 0.3 × 10²¹ V/m² that passed our other checks, our DFT code's and VASP's sizes differed by over a quarter at 17 of 48 sites of Ni and 12 of 44 of Ir, against 4% of all others.", "At Co, Ni1, Ni2 and Ni3, a coarser mesh of k-points may change the gradient by up to a quarter, or by 0.04 × 10²¹ V/m² where it is small.", "Where the asymmetry is near 1, Vzz's sign and axis say little."]}, "run_times": {"this_property": ["Our DFT code, r²SCAN single point with electric field gradients, 2 runs (8 atoms, spin-polarised): 87 s (2,304 k-points) and 7.8 min (17×17×17 k-mesh) on 16 vCPUs.", "Our DFT code, r²SCAN single point (8 atoms, 960 k-points, spin-polarised): 86 s on 16 vCPUs (Intel Xeon).", "Together these used 2.9 vCPU-hours."]}}